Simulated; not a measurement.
{"formula": "LaCu6Ga6", "space_group": "Immm", "property": "optical response and colour of a metal", "method": {"name": "r²SCAN", "program": "dft", "known_error": "In our tests on 21 metals, its reflectance near 633 nm missed the measured one by 4 percentage points in the median, but by 19 to 28 in copper, TiN and AuAl₂, and in an earlier test by 38 in VN."}, "notes": ["The spectrum is that of independent particles, without local fields or spin–orbit coupling. The free electrons' damping isn't calculated, but taken as 0.1 eV. The transitions between bands are smeared by 0.1 eV, and their lifetimes, which would smooth peaks and dips, are left out.", "A reflectance is a flat surface's at normal incidence, and the colour is that of its mirror reflection in daylight. They and ε are means over polarisations. The film is free-standing and has that mean ε, and the sunlight is AM1.5G. The sphere is far smaller than the wavelength, and a value for a range is a mean over photon energy. The dip is the lowest clear local minimum from 390 to 750 nm, and its place is only rough.", "r²SCAN puts the filled d bands of Cu too high, so any transitions from them begin too low, in a true metal by some tenths of an eV. r²SCAN misplaces the f levels of La, so the transitions from or to them are unreliable.", "The lowest plasmon is taken as the first energy at which ε₁ rises through zero with an ε₂ under 2, or under 5 if that zero is sharp. The strongest peak of energy loss can lie far higher. Over 8 eV ε₁ often grazes zero, so the plasmon can be many eV wide, and another zero could have counted. Its energy hasn't been tested against measurement."], "structure": {"cell": {"a": 5.105, "b": 8.614, "c": 8.79}, "sites": [["La", "2a", 0, 0, 0], ["Cu", "4h", 0, 0.2628, 0.5], ["Cu", "8k", 0.25, 0.25, 0.25], ["Ga", "4g", 0, 0.3496, 0], ["Ga", "4i", 0, 0, 0.3516], ["Ga", "4j", 0.5, 0, 0.2081]], "relaxed_in": "r²SCAN", "starting_structure": "a calculated one from the Alexandria database"}, "values": {"unscreened_plasma_energy_of_free_electrons_eV": 5.42, "least_unscreened_plasma_energy_over_polarisations_eV": 5.03, "polarisation_of_plasmon_and_onset": "along a", "lowest_plasmon_eV": 14.25, "interband_onset_eV": null, "reflectance_percent": {"450 nm": 62, "550 nm": 67, "633 nm": 64, "650 nm": 63}, "permittivity_at_633_nm": {"ε1": -4.1, "ε2": 33}, "dip_in_reflectance": {"wavelength_nm": 720, "reflectance_percent": 61}, "interband_ε2": {"0.5 eV": 66, "0.75 eV": 39, "1 eV": 32, "1.25 eV": 34, "1.5 eV": 30, "2 eV": 32, "3 eV": 14, "5 eV": 8.4}, "plasmonic_quality_−ε1/ε2_at_633_nm": 0.13, "colour_CIELAB": {"L*": 85, "a*": -3, "b*": 3, "C*": 4}, "sunlight_absorbed_by_an_opaque_piece_percent": 34, "daylight_through_a_10_nm_film_percent": 15, "width_of_hyperbolic_range_eV": 0.0, "absorption_of_a_small_sphere_in_water_um2_per_um3": {"400 to 700 nm": 13, "700 to 1350 nm": 4.2}, "mean_interband_ε2_from_800_to_2500_nm": 37}, "ground_state": {"method": "r²SCAN", "program": "dft", "energy_above_hull_meV_per_atom": 25, "magnetic_order": "none"}, "notes_on_the_results": {"notes": ["The free electrons' plasma energy is 5.42 eV (6.1 along a, 5.0 along b and 5.0 along c). The plasmon is given for light polarised along a, where the crystal conducts best. With the transitions between bands, the lowest plasmon lies at 14.25 eV, where that polarisation's ε₁ rises through zero and ε₂, with the free electrons' part, is 0.66.", "For light polarised along a, the ε₂ of the transitions between bands is already over 1 at 0.3 eV, the lowest energy that is looked at, so no onset is given. A clear window, in which it stays under 1 just above the plasmon, is looked for only where the plasmon lies under 5 eV.", "At 633 nm, by axis, ε is −10 + 31i along a, 3.0 + 36i along b and −4.9 + 30i along c. Depending on the polarisation, it reflects 67% along a, 62% along b and 63% along c, a contrast of 5 points.", "The absorption of a small sphere of it in water has no strong, clear peak between 0.5 and 5 eV, but rises to 63 μm² per μm³ by 5 eV. The sphere's plasmon needs ε₁ near −3.5 and a small ε₂.", "From 1.05 eV to 2.02 eV, ε₁ is negative for one polarisation and positive for another. But to count as hyperbolic it has to be larger in size than ε₂ in both, and no such range is 0.05 eV wide. Within that stretch it comes nearest at 1.42 eV, where ε is −11 + 29i along a, 5.3 + 33i along b and −9.6 + 35i along c."]}, "run_times": {"this_property": ["r²SCAN single point with independent-particle optics (13 atoms, 320 k-points, 80-point k-mesh for the optics, 176 bands, k·p interpolation between the k-points): 2.2 min on 4 vCPUs (AMD EPYC)."]}}